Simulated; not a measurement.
{"formula": "KGdMo2O8", "space_group": "P-1", "property": "surface energy and band edges", "of": {"face": "(0 0 1)", "termination": "K, with O at 0.40 Å beneath it as cut"}, "method": {"name": "r²SCAN on a slab, with HSE06 for the band edges that are marked so", "program": "dft", "known_error": "Magnets with a gap are untested, and on ten faces of other crystals ionisation energies were on average 0.8 eV too low in r²SCAN and 0.4 eV off in HSE06, and up to 1.7 and 1.1 too low."}, "notes": ["The slab was started in the crystal's magnetic order, and no other was tried at the face.", "The moments are sizes, for each element's outermost atoms, however deep those lie. Each is within a sphere whose radius is about 0.4 of its atom's shortest bond, so a change in that bond at the face changes the value by that alone.", "The cut breaks 17.8 K–O (2.73 to 3.01 Å) bonds per nm², for the two new faces together.", "The slab's atoms weren't shaken in DFT, so any distortion that orders the orbitals at the face may have been missed. In our tests with a U on six faces whose ions have a choice of orbitals, shaking lowered two surface energies, by 12 and 23%.", "The slab is bare and stoichiometric. A learned potential (PET-OMat, with Tb for Gd) chose its cut and starting positions, from which r²SCAN relaxed it, with its middle held. A reconstruction may have been missed.", "The remaining notes are on the crystal's structure and ground state.", "In a wide-gap oxide of Ti, V, Nb, Ta, Mo or W, the gap in r²SCAN is typically 0 to 15% below the measured edge of absorption, by our tests.", "r²SCAN can choose the wrong magnetic order, or give one to a crystal that really has none."], "caution": "The crystal's structure or ground state is in some doubt; see the notes after the results.", "structure": {"cell": {"a": 5.286, "b": 6.914, "c": 10.677, "alpha": 93.98, "beta": 103, "gamma": 112.46}, "sites": [["K", "2i", 0.19, 0.3055, 0.0567], ["Gd", "2i", 0.3075, 0.1866, 0.4382], ["Mo", "2i", 0.0424, 0.4279, 0.6714], ["Mo", "2i", 0.4249, 0.0618, 0.7832], ["O", "2i", 0.0544, 0.3573, 0.306], ["O", "2i", 0.175, 0.0595, 0.6295], ["O", "2i", 0.2387, 0.4102, 0.8185], ["O", "2i", 0.2544, 1.0018, 0.9042], ["O", "2i", 0.2727, 0.8124, 0.4147], ["O", "2i", 0.2827, 0.4831, 0.5679], ["O", "2i", 0.2882, 0.6945, 0.1579], ["O", "2i", 0.4301, 0.1267, 0.2493]], "relaxed_in": "r²SCAN", "starting_structure": "a calculated one from the Materials Project", "slab": {"atoms": 48, "thickness_A": 20.5, "surface_cell": {"a": 5.29, "b": 6.91, "gamma": 112.5}}}, "values": {"surface_energy_J_per_m2": 0.24, "ionisation_energy_eV": 6.0, "electron_affinity_eV": 2.17, "ionisation_energy_hse06_eV": 6.76, "electron_affinity_hse06_eV": 1.83, "gap_at_face_eV": 3.84, "tensile_surface_stress_averaged_over_directions_N_per_m": 0.3, "outer_atoms_move_out_from_slab_middle_A": {"K": -0.18}, "moment_within_spheres_of_topmost_atoms_μB": {"Gd": 6.86}, "their_moment_within_spheres_in_the_crystal_μB": {"Gd": 6.87}}, "ground_state": {"method": "r²SCAN", "program": "dft", "energy_above_hull_meV_per_atom": 0, "magnetic_order": "antiferromagnetic", "kind_of_order_is_decided_in_this_method": false}, "notes_on_the_results": {"notes": ["The remaining notes are on the crystal's structure and ground state.", "The magnetic order is undecided, since the lowest states are too close to rank with confidence."]}, "run_times": {"this_property": ["The learned potential PET-OMat, first guess at the structure, which DFT may not use (24 atoms): 13 s on 4 vCPUs (AMD EPYC).", "The learned potential PET-OMat, screening and relaxations of candidate slabs, 4 runs: from 2.7 min (at most 96 atoms, 1 face) to 21 min (at most 96 atoms, 15 faces) on 16 vCPUs, summing to 31 min.", "r²SCAN relaxation in a fixed cell (24 atoms, 12 k-points, spin-polarised, cell with vacuum, 6 steps): 1.9 min on 4 vCPUs (Intel Xeon Platinum 8488C).", "r²SCAN relaxation in a fixed cell, 9 runs (spin-polarised, cell with vacuum): from 58 s (48 atoms, 8 k-points, 7 steps) to 3.1 min (72 atoms, 8 k-points, 8 steps) on 16 vCPUs, summing to 16 min.", "r²SCAN single point, 4 runs (24 atoms, spin-polarised): from 37 s (6 k-points, cell with vacuum) to 4.3 min (12 k-points, cell with vacuum) on 4 vCPUs, summing to 6.5 min.", "r²SCAN single point, 12 runs (spin-polarised): from 22 s (48 atoms, 6 k-points, cell with vacuum) to 2.6 min (72 atoms, 8 k-points, cell with vacuum) on 16 vCPUs, summing to 9.3 min.", "r²SCAN single point with band energies, 7 runs (spin-polarised): from 11 s (24 atoms, 18 k-points, bands at 1 k-point) to 2.7 min (72 atoms, 8 k-points, bands at 22 k-points, cell with vacuum) on 16 vCPUs, summing to 12 min.", "HSE06 single point with band energies (24 atoms, 18 k-points, bands at 1 k-point, spin-polarised): 30 s on 16 vCPUs (AMD EPYC).", "HSE06 single point, 3 runs (6 k-points, spin-polarised, cell with vacuum): from 37 s (24 atoms) to 5.9 min (48 atoms) on 16 vCPUs, summing to 9.4 min.", "Together these used 21 vCPU-hours.", "These runs were for 5 cuts of its faces together."]}}